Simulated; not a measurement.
{"material": "amorphous Zn₃₆Sn₃₀Ga₂₉In₅ oxide", "nominal_atomic_percent": {"Ga": 11.74, "In": 2.02, "O": 59.51, "Sn": 12.15, "Zn": 14.57}, "how_its_cells_were_made": "The learned potential PET-MAD-S 1.6 cooled 6 melts of about 102 atoms (starting temperature 3400 to 3900 K) at 75 to 85 K/ps, with its pressure corrected to DFT's, to 45% of their starting temperature, and then to 300 K in a few ps. VASP, in r²SCAN+rVV10 without spin, then relaxed each glass's atoms and volume at 0 K. Springs kept the hot anions from pairing. So fast a quench leaves more disorder than a real glass has, and the composition may really crystallise or unmix.", "cell": "Number 2 of 6. One cell's values scatter about the glass's.", "atoms_in_the_cell": {"Ga": 12, "In": 2, "O": 59, "Sn": 12, "Zn": 14}, "structure": {"method": "A learned potential's quench, last relaxed in r²SCAN+rVV10 by our DFT code.", "cubic_cell_side_angstrom": 10.666, "positions_angstrom": {"Ga": [[7.44, 6.06, 3.84], [7.93, 3.43, 4.78], [9.26, 3.57, 7.92], [5.06, 3.9, 3.62], [5.95, 5.77, 6.57], [6.45, 7.48, 9.36], [7.38, 0.7, 2.79], [4.53, 1.02, 3.52], [4.08, 7.91, 7.3], [8.48, 7.12, 0.98], [3.24, 10.29, 5.53], [0.18, 5.21, 10.64]], "In": [[0.99, 0.65, 2.94], [4.05, 3.34, 6.49]], "O": [[3.0, 1.3, 6.42], [0.12, 2.89, 8.76], [6.82, 6.77, 0.36], [9.94, 6.81, 10.56], [5.11, 2.37, 4.86], [1.72, 0.52, 8.72], [1.67, 7.28, 1.24], [9.36, 4.09, 0.54], [4.76, 4.95, 5.24], [4.33, 0.36, 10.24], [8.19, 2.11, 1.92], [8.42, 2.71, 6.5], [9.26, 8.83, 1.44], [2.51, 6.99, 6.95], [5.95, 7.05, 3.37], [6.88, 4.27, 3.42], [10.03, 0.17, 7.45], [1.58, 9.56, 6.08], [6.89, 9.27, 9.66], [1.48, 9.93, 1.43], [3.09, 8.1, 4.25], [5.08, 10.35, 4.88], [4.62, 7.55, 9.0], [7.65, 10.47, 6.72], [10.52, 7.85, 6.87], [7.87, 3.94, 9.01], [0.24, 2.0, 5.73], [4.23, 8.24, 1.08], [9.95, 10.6, 4.07], [8.82, 6.6, 2.72], [9.54, 3.88, 3.98], [1.75, 8.45, 9.47], [4.11, 5.53, 0.07], [3.15, 2.73, 8.48], [2.58, 2.75, 0.43], [8.3, 7.68, 5.05], [7.45, 9.61, 3.35], [5.68, 0.44, 2.06], [5.9, 3.02, 10.61], [1.02, 5.81, 4.65], [7.6, 5.3, 5.67], [3.96, 9.73, 7.28], [1.96, 3.93, 6.49], [0.8, 4.77, 1.68], [5.36, 7.47, 6.07], [2.87, 0.13, 3.7], [3.94, 5.18, 2.75], [5.1, 4.72, 7.78], [5.5, 1.73, 7.65], [4.22, 2.58, 2.54], [7.65, 1.52, 4.49], [1.65, 5.47, 9.52], [0.01, 1.53, 1.24], [7.3, 6.79, 7.88], [10.04, 5.17, 7.32], [0.42, 8.16, 3.62], [9.96, 9.32, 9.42], [1.24, 2.76, 3.29], [8.37, 1.26, 9.68]], "Sn": [[9.2, 8.72, 3.51], [0.76, 9.44, 7.96], [8.31, 10.32, 8.66], [9.22, 0.88, 5.75], [3.06, 7.14, 10.36], [1.36, 2.15, 7.37], [0.34, 8.64, 0.38], [10.15, 3.2, 2.21], [3.88, 0.76, 8.39], [8.9, 6.67, 6.69], [7.86, 2.82, 0.06], [1.4, 7.65, 5.34]], "Zn": [[1.38, 5.47, 7.57], [6.09, 8.69, 4.54], [5.17, 6.36, 1.57], [0.73, 3.85, 4.9], [6.18, 0.94, 6.0], [5.39, 9.74, 0.51], [0.71, 6.33, 2.81], [4.47, 1.96, 0.7], [1.14, 1.67, 10.37], [4.13, 6.5, 4.24], [6.04, 3.34, 8.68], [2.6, 3.79, 2.12], [2.79, 8.79, 2.41], [3.21, 4.1, 9.85]]}}, "density": {"method": "The volume that VASP's r²SCAN+rVV10 gave after the learned potential's quench.", "known_error": "It was 4% from the measured density (root mean square) in 45 oxide glasses and dense films.", "g_per_cm3": 5.95}, "thermal_conductivity": {"method": "Calculated by the harmonic theory of Allen and Feldman, in r²SCAN+rVV10 without spin, by our plane-wave PAW DFT code. That relaxed the cell's atoms again at its volume, to 0.003 eV/Å, and found its force constants by perturbation theory, at 500 eV and Γ. They were interpolated to 4×4×4 wavevectors, with the long-ranged forces of the Born charges. A mode's diffusivity sums its couplings to the others by the heat flux, and we gave that sum's delta function a Gaussian's standard deviation of 1.1 meV, which is four spacings of the lower half of the modes. The modes have Bose–Einstein statistics, and the structure is frozen at every temperature. Anharmonicity, the long free paths of sound waves, any electrons' heat and a film's interfaces are left out.", "known_error": "It usually reads low, and it failed its check on films. For about 55 bulk oxide glasses at room temperature, it gave a median 0.8 of the measured value, and 0.65 to 1.1 for eight in ten. About a quarter of those were measured as diffusivities, which we multiplied by our own heat capacities. For 19 oxide and nitride films the median was 0.8 too, but that range was 0.5 to 1.6, and it predicted the changes between one laboratory's films no better than assuming none. In–Zn and In–Ga–Zn oxides read 0.45 to 0.75, and no oxide of Hf or Zr could be checked. Other temperatures are nearly unchecked, and the cold values can be much lower still, as Si₃N₄'s was at 100 K.", "at_300_k_w_per_m_k": 0.807, "along_x_y_and_z_at_300_k_w_per_m_k": [0.773, 0.817, 0.83], "by_temperature_w_per_m_k": {"100 K": 0.435, "150 K": 0.581, "200 K": 0.684, "250 K": 0.756, "300 K": 0.807, "400 K": 0.869, "500 K": 0.903, "600 K": 0.923}}, "dielectric_response": {"method": "Perturbation theory in r²SCAN+rVV10 by our DFT code, on a shifted 2×2×2 mesh, with the ions' part from the harmonic modes at Γ. One soft mode can dominate that part in a cell.", "known_error": "These weren't themselves checked against measurements. In 356 oxide cells both constants were a median 2% above those of a method in VASP, whose static constant erred by about 25% against measured oxides. That one was 1.6 to 1.8 times too high for five of nine films with much La or Zr, and only 0.4 to 0.6 of the four highest measured constants, those of Nb₂O₅, SrTa₂O₆, LaLuO₃ and a bismuth borate.", "electronic_dielectric_constant": 4.04, "static_dielectric_constant": 13.0, "mean_born_charges_e": {"Ga": 2.96, "In": 3.24, "O": -2.03, "Sn": 3.92, "Zn": 2.21}}, "run_times": ["r²SCAN+rVV10 relaxation, perturbation theory with a field and Allen–Feldman sums in our DFT code (99 atoms): 563 s on 16 vCPUs (AMD EPYC)."]}